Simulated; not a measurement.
{"formula": "CsMgH3", "space_group": "R-3m", "property": "point defect", "of": {"defect": "interstitial Li"}, "method": {"name": "r²SCAN supercell at one k-point, searched from several starting structures in PBEsol, corrected for its size, and set against HSE06's band edges", "program": "VASP 6.6.1, with our DFT code for the band edges and the permittivity, and pydefect 0.10.1 for the correction"}, "notes": ["Charges from +1 to −1 were calculated, in a supercell of 60 atoms whose images lie 10.3 Å apart. There, at one mean-value k-point, away from Γ, VASP relaxed seven defect structures with PBEsol, and then, with r²SCAN, the best at each charge that the defect held. A relaxation stops, often at its first step in the second functional, once it is predicted to gain under 4 meV more in the first or 8 meV in the second, and that gain is counted. One that runs out of steps may have up to 50 meV left. The size correction (after Kumagai and Oba) uses a static permittivity of 7.9.", "Only its likeliest places were calculated, so a lower one may have been missed. Only the nearest neighbours are listed, so longer bonds may be left out. HSE06 often makes so wide a gap too narrow, by a few tenths of an eV or, in the widest, by over 2 eV, so levels may lie further from one edge or both than is given, and one just inside the true gap may be missed. The edges' error also passes into the formation energies of charged states, and of those with a shallow or localised carrier.", "The remaining notes are on the crystal's structure and ground state.", "The measured crystal that matches it was made under high pressure, and may be only metastable at normal pressure.", "The gap in r²SCAN is typically 20 to 30% too narrow, by our tests."], "caution": "Some of these results are doubtful; see the notes after them.", "values": {"host_band_gap_eV": 3.67, "stable_charges": [1, 0], "further_charges_may_be_stable": true, "transition_levels": [{"charges": "+1/0", "above_valence_band_eV": null, "below_conduction_band_eV": null}], "formation_energy_with_fermi_level_at_valence_band_top_eV": {"+1": -1.71, "0": null}, "formation_energy_with_fermi_level_in_mid_gap_eV": 0.13, "growth_for_these_energies": {"chemical_potentials_from_elements_at_0_K_eV": {"Li": -0.53}, "in_equilibrium_with": ["elemental Mg", "solid Cs₄Mg₃H₁₀ from the Materials Project", "solid LiH from the Materials Project"]}, "unpaired_electrons": {"+1": 0, "0": 1}}, "structure": {"cell": {"a": 6.232, "c": 22.249}, "sites": [["Cs", "3a", 0, 0, 0], ["Cs", "6c", 0, 0, 0.2132], ["Mg", "3b", 0, 0, 0.5], ["Mg", "6c", 0, 0, 0.3791], ["H", "9e", 0.5, 0, 0], ["H", "18h", 0.1362, 0.8638, 0.5591]], "relaxed_in": "r²SCAN", "starting_structure": "a measured one, of the deuterated compound, from the Crystallography Open Database"}, "ground_state": {"method": "r²SCAN", "program": "our DFT code", "energy_above_hull_meV_per_atom": 0, "magnetic_order": "none"}, "notes_on_the_results": {"notes": ["Aligned by the mean electrostatic potential, HSE06's valence-band top lies 0.41 eV below r²SCAN's, and its conduction-band bottom 0.02 eV above r²SCAN's, whose gap is 3.25 eV with the supercell's settings. Unless it is said below, a deep level stays put while those edges move, so its depth changes by that edge's shift.", "It isn't known whether the defect can turn negative.", "At a charge of +1, it has 3 H at 1.88 Å. At a charge of 0 the defect has the localised electron. 30% of its orbital is on one Mg, with 13% on one Cs nearby. The Mg's 6 bonds to H, of 1.99 to 2.09 Å, lengthen by between 0.00 and 0.37 Å.", "By these energies the crystal can't form from H₂ at 1000 K and 1 bar (−0.71 eV for H), so the growth that needs the least of that gas is taken, whether or not it is the best. From its element at 0 K, whatever else that would form, it costs 0.53 eV less.", "These further numbers aren't settled. The distortion that traps the electron costs 0.92 eV, so that its light would peak at 2.61 eV.", "At a charge of 0 the electron is loosely trapped. In our tests such ones came out up to 1.1 eV deeper than in HSE06, so that charge's energy and levels aren't settled.", "These numbers aren't settled, and are only for information. With the Fermi level at the valence-band top, the formation energy came out at 1.82 eV at a charge of 0. A localised carrier's energy is from an orbital of the distorted cell without it, and moves with its band edge from r²SCAN to HSE06. Counted from the valence-band top, the runs put the level (+1/0) at 3.53 eV.", "With the Fermi level at the valence-band top, the formation energy is 7.19 eV at a charge of −1. By these runs that charge is never stable, and in a larger cell the defect may not keep it.", "With the Fermi level less than 1.71 eV above the valence-band top its energy is below zero, so it would form until it had pushed the Fermi level back.", "Another form of this crystal is 3 meV per atom lower, so this one may be unstable to a distortion that this supercell can't hold."], "on_the_method": {"known_error": "This sort of defect wasn't checked systematically, but donors' levels deeper than 0.1 eV were 0.4 eV from measured ones on average, and anion vacancies' 0.6 eV; formation energies were 0.5 eV off for Schottky and Frenkel pairs, nearly all in halides, and a like calculation of neutral oxygen vacancies was 0.8 eV off."}}, "run_times": {"this_property": ["Our DFT code, r²SCAN single point (15 atoms, 49 k-points): 6 s on 4 vCPUs (Intel Xeon).", "Our DFT code, HSE06 single point with band energies (15 atoms, 25 k-points, bands at 2 k-points): 21 s on 16 vCPUs (AMD EPYC).", "Our DFT code, r²SCAN single point with band energies (15 atoms, 108 k-points, bands at 4 k-points): 10 s on 4 vCPUs (Intel Xeon).", "Our DFT code, r²SCAN DFPT Γ-point phonons, permittivity and Born charges with their ground state (15 atoms, 49 k-points, further k-points of its own for the field's response): 17 s on 16 vCPUs (AMD EPYC).", "pydefect, finite-size charge corrections, 10 runs: 2 to 3 s each on 4 vCPUs (Intel Xeon), summing to 25 s.", "Its runs, timed or not, include those on the perfect crystal, and any on an element, but not those behind its hull of competing phases."]}}